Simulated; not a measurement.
{"material": "amorphous Si₇₉Al₁₁B₁₀ oxide", "nominal_atomic_percent": {"Al": 3.8, "B": 3.45, "O": 65.46, "Si": 27.29}, "how_its_cells_were_made": "The learned potential PET-MAD-S 1.6 cooled 6 melts of about 100 atoms (starting temperature 4300 to 4500 K) at 120 K/ps, with its pressure corrected to DFT's, to 45% of their starting temperature, and then to 300 K in a few ps. VASP, in r²SCAN+rVV10 without spin, then relaxed each glass's atoms and volume at 0 K. Springs kept the hot anions from pairing. So fast a quench leaves more disorder than a real glass has, and the composition may really crystallise or unmix.", "cell": "Number 2 of 6. One cell's values scatter about the glass's.", "atoms_in_the_cell": {"Al": 3, "B": 3, "O": 65, "Si": 28}, "structure": {"method": "A learned potential's quench, last relaxed in r²SCAN+rVV10 by our DFT code.", "cubic_cell_side_angstrom": 11.292, "positions_angstrom": {"Al": [[5.73, 4.18, 10.41], [2.0, 3.51, 2.51], [8.05, 10.83, 8.56]], "B": [[1.77, 6.83, 5.91], [3.87, 8.35, 1.6], [5.31, 9.6, 5.98]], "O": [[4.73, 9.0, 4.92], [11.12, 9.96, 6.04], [8.77, 10.05, 7.23], [0.19, 0.88, 4.5], [3.94, 7.33, 8.4], [7.0, 6.14, 2.12], [5.17, 1.37, 1.19], [9.88, 9.35, 2.47], [0.71, 1.5, 10.87], [2.75, 5.07, 2.69], [0.37, 11.24, 2.11], [2.23, 2.39, 9.01], [7.59, 8.12, 0.52], [6.09, 8.14, 9.6], [7.92, 10.02, 10.04], [6.69, 4.45, 9.04], [5.57, 10.93, 5.88], [3.21, 8.55, 2.79], [10.97, 3.02, 8.59], [1.54, 4.84, 9.15], [5.26, 4.35, 2.9], [1.32, 5.66, 5.38], [9.19, 8.61, 4.99], [10.61, 1.03, 6.97], [1.65, 3.52, 6.79], [9.86, 10.91, 0.32], [8.78, 5.61, 7.83], [6.29, 6.51, 7.48], [3.21, 0.75, 10.89], [1.48, 3.24, 4.16], [6.58, 0.33, 8.3], [8.3, 10.86, 4.03], [10.16, 7.8, 7.36], [1.72, 8.38, 9.55], [4.52, 6.6, 4.0], [4.01, 0.55, 7.76], [0.5, 9.07, 0.56], [5.22, 8.12, 1.59], [7.14, 4.32, 6.35], [6.8, 3.52, 0.92], [1.82, 0.35, 6.36], [1.68, 11.17, 8.95], [9.58, 1.53, 2.91], [9.29, 0.87, 9.3], [8.5, 2.51, 7.56], [7.41, 8.57, 3.06], [5.64, 8.97, 7.14], [0.41, 2.54, 2.02], [7.57, 1.07, 0.17], [7.07, 1.6, 2.78], [0.25, 4.22, 0.03], [1.61, 7.1, 7.24], [3.62, 4.39, 5.1], [9.72, 2.31, 0.18], [2.85, 9.46, 7.42], [1.27, 6.56, 0.01], [8.12, 2.06, 5.08], [8.62, 7.6, 9.49], [5.33, 5.4, 0.28], [10.69, 6.15, 9.51], [3.14, 8.4, 0.45], [5.93, 2.1, 6.59], [4.61, 2.91, 10.46], [2.91, 2.73, 1.29], [2.4, 7.76, 5.12]], "Si": [[3.96, 2.0, 0.33], [1.66, 8.14, 11.15], [1.98, 1.11, 9.95], [2.0, 4.18, 5.35], [2.63, 11.03, 7.62], [9.09, 0.88, 11.0], [6.68, 1.88, 1.26], [6.76, 7.73, 1.83], [8.71, 9.34, 3.62], [5.49, 7.73, 8.16], [1.27, 3.47, 8.33], [3.71, 7.98, 4.22], [6.07, 4.91, 1.62], [11.15, 1.22, 2.97], [5.52, 0.64, 7.17], [2.52, 8.07, 8.18], [10.8, 10.08, 1.36], [9.78, 9.1, 6.44], [9.6, 6.81, 8.52], [0.27, 0.21, 5.96], [7.4, 2.73, 6.36], [0.6, 5.47, 10.32], [9.89, 1.93, 8.08], [11.27, 2.68, 0.38], [4.03, 5.1, 3.67], [7.21, 5.21, 7.71], [8.25, 1.16, 3.76], [7.53, 8.49, 10.25]]}}, "density": {"method": "The volume that VASP's r²SCAN+rVV10 gave after the learned potential's quench.", "known_error": "It was 4% from the measured density (root mean square) in 45 oxide glasses and dense films.", "g_per_cm3": 2.24}, "thermal_conductivity": {"method": "Calculated by the harmonic theory of Allen and Feldman, in r²SCAN+rVV10 without spin, by our plane-wave PAW DFT code. That relaxed the cell's atoms again at its volume, to 0.003 eV/Å, and found its force constants by perturbation theory, at 500 eV and Γ. They were interpolated to 4×4×4 wavevectors, with the long-ranged forces of the Born charges. A mode's diffusivity sums its couplings to the others by the heat flux, and we gave that sum's delta function a Gaussian's standard deviation of 1.5 meV, which is four spacings of the lower half of the modes. The modes have Bose–Einstein statistics, and the structure is frozen at every temperature. Anharmonicity, the long free paths of sound waves, any electrons' heat and a film's interfaces are left out.", "known_error": "It usually reads low, and it failed its check on films. For about 55 bulk oxide glasses at room temperature, it gave a median 0.8 of the measured value, and 0.65 to 1.1 for eight in ten. About a quarter of those were measured as diffusivities, which we multiplied by our own heat capacities. For 19 oxide and nitride films the median was 0.8 too, but that range was 0.5 to 1.6, and it predicted the changes between one laboratory's films no better than assuming none. In–Zn and In–Ga–Zn oxides read 0.45 to 0.75, and no oxide of Hf or Zr could be checked. Other temperatures are nearly unchecked, and the cold values can be much lower still, as Si₃N₄'s was at 100 K.", "at_300_k_w_per_m_k": 0.932, "along_x_y_and_z_at_300_k_w_per_m_k": [0.894, 0.854, 1.05], "by_temperature_w_per_m_k": {"100 K": 0.454, "150 K": 0.638, "200 K": 0.768, "250 K": 0.861, "300 K": 0.932, "400 K": 1.03, "500 K": 1.09, "600 K": 1.13}}, "dielectric_response": {"method": "Perturbation theory in r²SCAN+rVV10 by our DFT code, on a shifted 2×2×2 mesh, with the ions' part from the harmonic modes at Γ. One soft mode can dominate that part in a cell.", "known_error": "These weren't themselves checked against measurements. In 356 oxide cells both constants were a median 2% above those of a method in VASP, whose static constant erred by about 25% against measured oxides. That one was 1.6 to 1.8 times too high for five of nine films with much La or Zr, and only 0.4 to 0.6 of the four highest measured constants, those of Nb₂O₅, SrTa₂O₆, LaLuO₃ and a bismuth borate.", "electronic_dielectric_constant": 2.18, "static_dielectric_constant": 4.17, "mean_born_charges_e": {"Al": 2.56, "B": 2.27, "O": -1.62, "Si": 3.24}}, "run_times": ["r²SCAN+rVV10 relaxation, perturbation theory with a field and Allen–Feldman sums in our DFT code (99 atoms): 569 s on 16 vCPUs (AMD EPYC)."]}